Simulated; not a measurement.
{"material": "amorphous SiO₂/largely crystalline HfO₂ with an oxide layer of 75% Al and 25% Lu", "family": "dipole layers between amorphous silica and largely crystalline hafnia", "design": {"dopant": "Al", "codopant": "Lu", "share": 25}, "added_cations_1e14_per_cm2": {"Al": 5.44, "Lu": 1.81}, "method": "Learned potentials made this structure. NEP89 quenched the two films, and PET-MAD relaxed them, and then, with every mass set to 25 u, melted the middle of the stack at 5000 K, held it at 3200 K for 4.5 ps, cooled it to 1400 K in 9 ps and then to 100 K, and relaxed it. r²SCAN at 500 eV (PAW, Γ point, dipole correction) then relaxed it for up to 12 steps, towards 0.12 eV/Å. Atoms tagged 0 stayed where the potentials put them, and those tagged 2 moved as one body. The undoped stacks' and crystalline oxides' values were calculated beforehand in the DFT code, with the same PAW files. A threshold shift is the vacuum step of a blank, which is the same stack with a layer of HfO₂, less this stack's.", "check_against_measurements": "This method missed its check: for six elements, differences between mean shifts were 0.32 V off, where 0.25 was allowed and predicting no change gives 0.44. That supports a large change's direction, and not its size. The other quantities are unchecked. Measured with Al alone, in other stacks: +40 mV for each 10¹⁴/cm² (Suarez-Segovia et al., IEEE Electron Device Letters), and +0.12 V for 0.56 nm of its oxide (Zheng et al., IEEE Transactions on Electron Devices, 2022). No measured shift was compared for Lu.", "limits": "There is no silicon channel, gate metal or fixed charge, and the layer was put at the interface by hand. The potentials have no explicit long-range electrostatics. PET-MAD's energies favour large dipoles more than r²SCAN's do, so it probably exaggerates differences between layers. The slab's free faces can set its gap. The melt's height is fixed by an assumed volume for each oxide, which the added thickness mostly repeats.", "note": "This is one small glass. Its step scatters from glass to glass by 0.6 to 1.2 V, depending on the layer, so only the mean of many is a prediction. A state's shares are as the DFT code divides it among the atoms, and another division would give other shares.", "zero_of_the_shifts": "The blank only adds HfO₂ to HfO₂, which should shift nothing, yet its vacuum step lies 0.26 ± 0.05 V from that of the stack with no layer, for an unknown cause. So the zero of these shifts is unsure by about that much, and those from the blank were mostly more negative than the measured ones. This layer's mean shift is negative from the blank and positive from the stack with no layer, so the calculation doesn't show which way it moves a threshold.", "threshold_shift_of_all_cells_V": {"mean": -0.041, "standard_error": 0.077, "cells": 127, "mean_from_the_stack_with_no_layer": 0.223}, "r2SCAN": {"vacuum_step_hafnia_less_silica_eV": -1.73, "slab_gap_eV": 3.928, "highest_filled_state_shares": {"O": 0.94, "Si": 0.0, "Hf": 0.01, "Al": 0.04, "Lu": 0.01}, "lowest_empty_state_shares": {"O": 0.39, "Si": 0.0, "Hf": 0.61, "Al": 0.0, "Lu": 0.0}, "threshold_shift_V": -0.095, "largest_force_left_eV_per_angstrom": 0.085, "dopants": {"Al": {"effective_coordination_number": 3.89, "oxygen_bond_angstrom": 1.752, "share_of_its_oxygens_on_Si": 0.39, "share_of_its_oxygens_on_Hf": 0.39}, "Lu": {"effective_coordination_number": 4.62, "oxygen_bond_angstrom": 2.158, "share_of_its_oxygens_on_Si": 0.3, "share_of_its_oxygens_on_Hf": 0.5}}, "Si_O_Si_bridges": 44, "oxygens_on_one_Si": 8, "O_O_bonds": 0}, "structure_from_the_learned_potentials": {"cell_angstrom": [10.5, 10.5, 28.0], "elements": "O Si O O O O O O Si Si O O O Si O O O Si O O Si O O O Si Si O Si Si Si Si O O O O O O Si Si O Si O Si O O O O O Si Si O O O Si O O O Si O O Si O Si O O Si Si O O O O O Hf O O O Hf O O O O O O O O O Hf O Hf O O O O O O O Hf O O O O O Hf O Hf O O O Hf O Hf Hf Hf O O O Hf O Hf Hf O O O Hf Hf O Hf O Hf O O Hf O O O Hf O Hf Hf Hf O Hf O O O Al O Al O O O Al O O O Lu O Lu Al Al O O O Al", "tags": "11000011000111110101000110110001100010001001010111000100100101010110100021211122221122221212212211122111121222221212111121122122212211111212211111111111111111111111", "positions_angstrom": [[10.421, 1.194, 12.872], [0.819, 1.111, 9.198], [7.84, 9.416, 5.52], [8.157, 5.403, 7.309], [1.144, 0.239, 5.767], [3.814, 4.537, 5.507], [5.735, 8.684, 10.148], [6.708, 0.762, 9.56], [5.002, 1.686, 6.042], [2.759, 5.348, 6.47], [5.724, 2.92, 5.296], [3.338, 1.875, 11.219], [4.185, 0.002, 9.608], [3.16, 0.283, 10.87], [7.336, 4.773, 11.528], [5.484, 6.611, 12.073], [7.448, 3.324, 8.818], [8.96, 4.919, 11.291], [1.737, 1.59, 7.889], [3.304, 10.005, 12.274], [8.158, 5.497, 5.682], [0.932, 2.723, 5.569], [3.029, 6.828, 5.888], [9.263, 4.929, 9.697], [9.225, 7.78, 11.273], [9.995, 9.21, 8.572], [9.941, 8.407, 9.966], [0.295, 2.538, 11.948], [6.322, 9.556, 6.086], [4.019, 7.942, 6.504], [8.679, 4.283, 8.359], [5.474, 5.663, 9.758], [9.701, 6.293, 11.791], [1.177, 5.092, 6.369], [6.14, 9.698, 7.704], [0.122, 8.522, 5.524], [1.616, 3.104, 12.735], [4.744, 5.787, 8.366], [5.435, 4.437, 5.751], [9.903, 0.354, 8.622], [5.803, 5.203, 11.261], [5.652, 0.36, 5.426], [0.051, 3.935, 6.146], [4.647, 4.288, 11.912], [9.838, 3.474, 7.541], [5.346, 2.9, 10.05], [8.956, 8.503, 7.56], [1.7, 0.104, 10.143], [1.965, 3.966, 14.112], [6.275, 2.216, 8.941], [4.578, 7.365, 7.94], [5.369, 8.294, 5.672], [9.338, 4.465, 5.193], [6.297, 7.959, 11.455], [8.583, 6.984, 5.282], [2.973, 9.179, 6.413], [0.422, 2.243, 10.333], [1.333, 9.26, 6.37], [5.412, 1.902, 7.587], [9.598, 3.632, 12.028], [9.041, 8.372, 5.938], [6.403, 8.895, 12.681], [1.845, 1.586, 6.269], [7.697, 7.409, 10.888], [5.596, 4.886, 7.313], [4.702, 2.675, 11.529], [5.688, 10.009, 9.236], [3.397, 1.702, 5.859], [9.303, 8.886, 12.408], [3.217, 5.222, 8.052], [0.969, 8.95, 7.927], [6.674, 5.241, 5.052], [6.407, 7.979, 22.522], [1.234, 2.815, 18.734], [10.364, 6.241, 22.895], [1.136, 5.072, 17.043], [7.875, 9.732, 17.707], [9.372, 6.272, 19.229], [2.306, 9.737, 22.942], [5.11, 9.728, 22.891], [2.624, 4.482, 21.118], [10.405, 4.492, 20.932], [3.942, 9.749, 19.184], [6.471, 9.798, 19.163], [2.306, 6.231, 22.936], [7.88, 0.982, 21.131], [6.406, 0.98, 22.518], [7.552, 9.733, 22.948], [10.469, 4.571, 18.813], [10.411, 0.984, 20.935], [5.247, 10.219, 14.664], [10.356, 2.744, 22.886], [2.63, 0.982, 21.127], [1.453, 6.281, 19.231], [5.161, 7.974, 20.933], [7.883, 7.987, 21.137], [2.641, 9.675, 17.343], [3.723, 4.462, 17.363], [6.799, 7.803, 17.652], [5.153, 4.478, 20.925], [2.3, 2.736, 22.937], [9.332, 4.17, 17.068], [5.298, 0.975, 18.74], [9.484, 8.517, 17.226], [2.672, 2.658, 17.363], [10.413, 7.998, 20.942], [1.298, 0.933, 17.001], [7.877, 4.488, 21.125], [3.744, 6.231, 21.408], [7.547, 2.733, 22.937], [8.995, 6.237, 21.421], [1.156, 4.485, 22.515], [2.671, 6.312, 17.688], [5.159, 0.975, 20.93], [1.251, 9.782, 18.903], [5.109, 6.224, 22.887], [5.236, 8.134, 18.851], [9.2, 9.761, 19.324], [0.132, 7.99, 18.822], [7.195, 6.354, 16.26], [5.105, 2.732, 22.884], [10.223, 9.682, 14.745], [5.874, 6.052, 14.929], [1.162, 7.987, 22.525], [1.157, 0.986, 22.52], [4.264, 6.248, 19.23], [3.746, 9.732, 21.414], [7.552, 6.23, 22.946], [8.99, 2.737, 21.412], [6.444, 2.702, 18.842], [10.362, 9.745, 22.906], [3.74, 2.732, 21.407], [3.946, 2.675, 19.229], [7.19, 3.122, 15.67], [3.945, 7.988, 17.311], [7.894, 2.683, 17.402], [2.247, 2.772, 15.273], [6.402, 4.481, 22.513], [0.06, 1.016, 18.763], [8.999, 9.737, 21.426], [2.631, 7.984, 21.13], [5.195, 4.357, 18.799], [9.255, 2.798, 19.28], [2.638, 9.956, 15.226], [3.211, 4.968, 14.087], [9.348, 10.334, 13.318], [3.855, 1.015, 17.281], [6.747, 9.438, 14.24], [3.794, 7.752, 13.999], [1.467, 7.904, 17.176], [6.664, 5.068, 17.689], [4.451, 6.215, 13.899], [5.564, 2.03, 12.68], [9.105, 0.982, 17.355], [9.228, 6.471, 15.551], [6.245, 1.667, 14.558], [0.536, 4.621, 14.437], [1.183, 0.822, 14.88], [10.284, 5.081, 15.878], [3.794, 9.444, 13.92], [6.621, 0.79, 17.096], [7.674, 8.517, 15.399], [7.812, 0.361, 13.971], [9.455, 8.275, 15.499]]}, "structure_after_r2SCAN": {"cell_angstrom": [10.5, 10.5, 28.0], "elements": "O Si O O O O O O Si Si O O O Si O O O Si O O Si O O O Si Si O Si Si Si Si O O O O O O Si Si O Si O Si O O O O O Si Si O O O Si O O O Si O O Si O Si O O Si Si O O O O O Hf O O O Hf O O O O O O O O O Hf O Hf O O O O O O O Hf O O O O O Hf O Hf O O O Hf O Hf Hf Hf O O O Hf O Hf Hf O O O Hf Hf O Hf O Hf O O Hf O O O Hf O Hf Hf Hf O Hf O O O Al O Al O O O Al O O O Lu O Lu Al Al O O O Al", "tags": "11000011000111110101000110110001100010001001010111000100100101010110100021211122221122221212212211122111121222221212111121122122212211111212211111111111111111111111", "positions_angstrom": [[10.452, 1.499, 12.611], [0.766, 1.188, 9.157], [7.84, 9.416, 5.52], [8.157, 5.403, 7.309], [1.144, 0.239, 5.767], [3.814, 4.537, 5.507], [5.522, 8.763, 10.088], [6.657, 0.782, 9.578], [5.002, 1.686, 6.042], [2.759, 5.348, 6.47], [5.724, 2.92, 5.296], [3.191, 2.069, 11.047], [4.099, 0.161, 9.483], [3.1, 0.455, 10.762], [7.237, 4.985, 11.588], [5.345, 6.814, 12.047], [7.448, 3.324, 8.818], [8.843, 5.127, 11.261], [1.737, 1.59, 7.889], [3.338, 10.236, 12.165], [8.158, 5.497, 5.682], [0.932, 2.723, 5.569], [3.029, 6.828, 5.888], [9.16, 5.065, 9.673], [9.128, 7.989, 11.309], [9.995, 9.21, 8.572], [9.919, 8.49, 10.0], [0.285, 2.844, 11.73], [6.322, 9.556, 6.086], [4.019, 7.942, 6.504], [8.679, 4.283, 8.359], [5.522, 5.773, 9.735], [9.556, 6.491, 11.803], [1.177, 5.092, 6.369], [6.14, 9.698, 7.704], [0.122, 8.522, 5.524], [1.568, 3.48, 12.549], [4.744, 5.787, 8.366], [5.435, 4.437, 5.751], [9.903, 0.354, 8.622], [5.703, 5.377, 11.268], [5.652, 0.36, 5.426], [0.051, 3.935, 6.146], [4.495, 4.449, 11.744], [9.838, 3.474, 7.541], [5.315, 2.96, 9.996], [8.956, 8.503, 7.56], [1.604, 0.211, 10.152], [1.949, 4.524, 13.811], [6.26, 2.239, 8.938], [4.578, 7.365, 7.94], [5.369, 8.294, 5.672], [9.338, 4.465, 5.193], [6.161, 8.158, 11.403], [8.583, 6.984, 5.282], [2.973, 9.179, 6.413], [0.39, 2.46, 10.144], [1.333, 9.26, 6.37], [5.412, 1.902, 7.587], [9.528, 3.834, 11.929], [9.041, 8.372, 5.938], [6.202, 9.14, 12.6], [1.845, 1.586, 6.269], [7.596, 7.675, 10.888], [5.596, 4.886, 7.313], [4.559, 2.841, 11.42], [5.592, 10.089, 9.181], [3.397, 1.702, 5.859], [9.209, 9.142, 12.414], [3.217, 5.222, 8.052], [0.969, 8.95, 7.927], [6.674, 5.241, 5.052], [6.37, 8.788, 22.219], [1.189, 3.603, 18.454], [10.326, 7.049, 22.593], [1.147, 5.818, 16.717], [7.845, 10.48, 17.425], [9.342, 7.043, 18.929], [2.268, 10.546, 22.64], [5.073, 10.537, 22.589], [2.587, 5.29, 20.816], [10.368, 5.301, 20.63], [3.897, 10.56, 18.905], [6.43, 10.575, 18.85], [2.269, 7.04, 22.634], [7.843, 1.791, 20.828], [6.369, 1.788, 22.216], [7.515, 10.542, 22.646], [10.445, 5.348, 18.504], [10.374, 1.792, 20.633], [5.247, 10.608, 14.576], [10.319, 3.553, 22.584], [2.593, 1.79, 20.825], [1.443, 7.042, 18.907], [5.124, 8.782, 20.631], [7.846, 8.795, 20.835], [2.594, 10.462, 17.117], [3.728, 5.234, 17.042], [6.772, 8.479, 17.442], [5.116, 5.287, 20.623], [2.263, 3.544, 22.635], [9.355, 4.882, 16.737], [5.254, 1.746, 18.438], [9.42, 9.2, 17.006], [2.634, 3.443, 17.093], [10.376, 8.806, 20.64], [1.25, 1.69, 16.746], [7.84, 5.296, 20.823], [3.707, 7.039, 21.106], [7.51, 3.542, 22.634], [8.958, 7.045, 21.119], [1.119, 5.294, 22.213], [2.659, 7.099, 17.354], [5.122, 1.784, 20.628], [1.195, 10.561, 18.651], [5.072, 7.033, 22.585], [5.197, 8.913, 18.558], [9.149, 10.572, 19.027], [0.123, 8.749, 18.547], [7.25, 7.056, 16.048], [5.068, 3.54, 22.582], [10.232, 10.292, 14.569], [5.867, 6.706, 14.805], [1.125, 8.795, 22.223], [1.12, 1.794, 22.218], [4.24, 7.025, 18.911], [3.709, 10.541, 21.112], [7.515, 7.038, 22.644], [8.953, 3.546, 21.11], [6.384, 3.44, 18.545], [10.325, 10.553, 22.604], [3.703, 3.541, 21.105], [3.899, 3.475, 18.933], [7.198, 3.768, 15.319], [3.905, 8.798, 17.045], [7.845, 3.495, 17.104], [2.22, 3.431, 15.036], [6.365, 5.289, 22.211], [-0.001, 1.8, 18.461], [8.962, 10.545, 21.124], [2.594, 8.793, 20.828], [5.168, 5.126, 18.502], [9.206, 3.605, 18.979], [2.616, 10.648, 15.014], [3.222, 5.476, 13.743], [9.326, 10.731, 13.108], [3.828, 1.813, 16.973], [6.714, 9.904, 13.999], [3.61, 8.201, 14.087], [1.428, 8.686, 16.895], [6.744, 5.69, 17.433], [4.415, 6.761, 13.79], [5.306, 2.229, 12.662], [9.042, 1.753, 17.061], [9.278, 7.135, 15.267], [6.228, 2.11, 14.496], [0.54, 5.231, 14.092], [1.159, 1.485, 14.596], [10.324, 5.748, 15.534], [3.767, 9.883, 13.857], [6.56, 1.521, 16.769], [7.696, 9.119, 15.198], [7.759, 0.812, 13.643], [9.484, 8.901, 15.295]]}, "run_times": ["melt and quench of 2 cells with the learned potential PET-MAD, 64 runs (164 atoms): 2,126 to 6,002 s each on 4 vCPUs (AMD EPYC, Intel Xeon).", "r²SCAN relaxation, 128 runs (164 atoms): 113 to 1,000 s each on 16 vCPUs (AMD EPYC, Intel Xeon).", "HSE06 single point, 4 runs (164 atoms): 379 to 558 s each on 16 vCPUs (AMD EPYC)."]}